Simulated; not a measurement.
{"formula": "La2MgPtO6", "space_group": "P2_1/c", "property": "point defect", "of": {"defect": "Li on Mg's site"}, "method": {"name": "r²SCAN supercell at one k-point, searched from several starting structures in PBEsol, relaxed in VASP, given its energies by single points in our DFT code, corrected for its size, and set against HSE06's band edges", "program": "VASP 6.6.1 for the supercells' structures, with our DFT code for their energies, our DFT code for the band edges and the permittivity, and pydefect 0.10.1 for the correction", "known_error": "Twenty-four acceptors' levels were 0.26 eV from measured ones on average, and mostly too deep; formation energies were 0.5 eV off for Schottky and Frenkel pairs, nearly all in halides, and a like calculation of neutral oxygen vacancies was 0.8 eV off. All those tests but the oxygen vacancies' had VASP's energies for the supercells, and not our DFT code's. The cells weren't relaxed again in our DFT code, which would usually change the energies only slightly."}, "notes": ["Charges from +1 to −1 were calculated, in a supercell of 80 atoms whose images lie 11.2 Å apart. There, at one mean-value k-point, away from Γ, VASP relaxed ten defect structures with PBEsol, and then, with r²SCAN, the best at each charge that the defect held. A relaxation stops, often at its first step in the second functional, once it is predicted to gain under 4 meV more in the first or 8 meV in the second, and that gain is counted. One that runs out of steps may have up to 50 meV left. The size correction (after Kumagai and Oba) uses a static permittivity of 18.6 to 19.2 by axis.", "Only the nearest neighbours are listed, so longer bonds may be left out. In such a compound of Pt, HSE06's gap may be too wide as well as too narrow, and the levels' depths err with it. The edges' error also passes into the formation energies of charged states, and of those with a shallow or localised carrier.", "The remaining notes are on the crystal's structure and ground state.", "In our tests on compounds of Rh, Ir, Pd, Pt or Au with oxygen or a halogen, the gap in r²SCAN was typically 30 to 50% narrower than HSE06's, which may itself be too wide."], "caution": "Some of these results are doubtful; see the notes after them.", "values": {"host_band_gap_eV": 3.9, "stable_charges": [-1], "further_charges_may_be_stable": true, "transition_levels": [], "formation_energy_with_fermi_level_at_valence_band_top_eV": {"-1": 0.97}, "formation_energy_with_fermi_level_in_mid_gap_eV": -0.97, "growth_for_these_energies": {"favours_the_defect": "most", "chemical_potentials_from_elements_at_0_K_eV": {"Li": -2.68, "Mg": -5.32}, "in_equilibrium_with": ["O₂ gas at 1000 K and 1 bar", "solid La₂Pt₂O₅ (structure by analogy)", "solid Li₂PtO₃ from the Materials Project", "solid LiLa₃PtO₇ (structure by analogy)"]}}, "structure": {"cell": {"a": 5.589, "b": 5.642, "c": 9.692, "beta": 125.23}, "sites": [["La", "4e", 0.2589, 0.0414, 0.7498], ["Mg", "2a", 0, 0, 0], ["Pt", "2d", 0.5, 0, 0.5], ["O", "4e", 0.1695, 0.0187, 0.2519], ["O", "4e", 0.2567, 0.7087, 0.0443], ["O", "4e", 0.3372, 0.2129, 0.0446]], "relaxed_in": "r²SCAN", "starting_structure": "a calculated one from the Open Quantum Materials Database"}, "ground_state": {"method": "r²SCAN", "program": "our DFT code", "energy_above_hull_meV_per_atom": 0, "magnetic_order": "none"}, "notes_on_the_results": {"notes": ["Aligned by the mean electrostatic potential, HSE06's valence-band top lies 0.86 eV below r²SCAN's, and its conduction-band bottom 0.48 eV above r²SCAN's, whose gap is 2.56 eV with the supercell's settings. These values leave out spin–orbit coupling, which narrows the ground state's gap by 0.09 eV. Unless it is said below, a deep level stays put while those edges move, so its depth changes by that edge's shift.", "The formation energies and levels are from single points in our DFT code with r²SCAN, at the same k-point, on the structures that VASP relaxed: the perfect cell's and the defect's at charges of +1, 0 and −1, and also as the trapped hole distorts it. The elements' energies are our DFT code's too, as the chemical potentials are. The structures, the spins, the orbitals that decide which states count and the relaxation that follows a capture are VASP's. So are r²SCAN's own gap and band edges above, and the energy by which the perfect crystal traps a carrier, which therefore compares only roughly with the energies here.", "It isn't known whether the defect can turn positive.", "At a charge of −1, it has 6 O at 2.05 to 2.10 Å, where Mg had 6 O at 2.06 Å. At a charge of 0 the defect has the localised hole. 49% of its orbital is on one Pt, with 35% in all on four O nearby. The Pt's 6 bonds to O, of 2.03 Å, shorten by between 0.01 and 0.06 Å.", "The following capture's numbers are only for information, and aren't settled, since the energy of one of its two charges isn't. At a charge of 0 the defect can capture an electron from the conduction-band bottom, which frees 3.38 eV. The atoms then move, by 1.8 amu^½ Å in mass-weighted distance, and give 0.61 eV to phonons, so the emission peaks at 2.77 eV. Of that relaxation, 0.25 eV is the correction for the cell's size, mostly for the ions' polarisation beyond it. The motion and its forces are only those within the cell. By the forces that set off that motion, the phonons' mean energy is 67 meV, and so the Huang–Rhys factor is 9.2. That makes the band 0.47 eV wide at half its height in the cold, and 0.51 eV at 300 K. The two states' parabolas cross 3.1 eV up, which is the classical barrier to capture without light. Any error in HSE06's gap passes into these energies.", "A hole traps itself beside it by 0.48 eV, and in the perfect crystal by 0.34 eV, both by VASP, so the defect hardly binds it, and the energy and levels at a charge of 0 aren't counted.", "These numbers aren't settled, and are only for information. With the Fermi level at the valence-band top, the formation energy came out at 0.46 eV at a charge of 0. A localised carrier's energy is from an orbital of the distorted cell without it, and moves with its band edge from r²SCAN to HSE06. Counted from the valence-band top, the runs put the level (0/−1) at 0.52 eV.", "O₂ is taken as no richer than at 1000 K and 1 bar, and all else is at 0 K. With the Fermi level less than 2.92 eV below the conduction-band bottom its energy is below zero, so it would form until it had pushed the Fermi level back."]}, "run_times": {"this_property": ["Our DFT code, r²SCAN single point, 6 runs: from 13 s (20 atoms, 36 k-points) to 56 s (80 atoms, 1 k-point, spin-polarised) on 4 vCPUs, summing to 3.2 min.", "Our DFT code, HSE06 single point with band energies (20 atoms, 32 k-points, bands at 1 k-point): 1.9 min on 16 vCPUs (AMD EPYC).", "Our DFT code, r²SCAN single point with band energies, 2 runs (20 atoms, 72 k-points): 22 s (bands at 4 k-points) and 26 s (bands at 14 k-points) on 4 vCPUs.", "Our DFT code, r²SCAN DFPT Γ-point phonons, permittivity and Born charges with their ground state (20 atoms, 75 k-points, further k-points of its own for the field's response): 63 s on 16 vCPUs (AMD EPYC).", "pydefect, finite-size charge corrections, 14 runs: 2 to 4 s each on 4 vCPUs, summing to 30 s.", "Its runs, timed or not, include those on the perfect crystal, and any on an element, but not those behind its hull of competing phases."]}}